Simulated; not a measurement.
{"material": "amorphous Sn₄₆Zn₂₈W₁₇Si₉ oxide", "family": "amorphous oxide semiconductors", "design": {"base": "Sn", "second": "Zn", "second_percent": 28, "third": "W", "third_percent": 17, "fourth": "Si", "fourth_percent": 9}, "nominal_atomic_percent": {"O": 65.4, "Si": 3.11, "Sn": 15.92, "W": 5.88, "Zn": 9.69}, "method": "One cell of this glass, which learned potentials quenched from the melt and DFT then relaxed. One cell's values scatter about the glass's. Springs kept the hot anions from pairing. So fast a quench leaves more disorder than a real glass has, and the composition may really crystallise or unmix. VASP then calculated the cells in r²SCAN+rVV10 at one k-point, without spin. A cell counts as relaxed if no force is over 0.15 eV/Å. A learned potential proposes how the ions follow a strain or a field, and directions in which it slides are pinned. That can leave one cell's modulus a fifth too high. The moduli are Voigt's averages, an upper bound. Neighbours are counted within 1.32 times the cation's usual distance to its three nearest anions, and their means are over the cations. The mean bond length averages each kind of bond's median. The formation energy is from the elements' crystals and molecules, whose runs had their own cutoff and k-meshes, with no correction. The electrons' responses are plain r²SCAN's. The spectrum is of independent electrons on a finer mesh, with the empty bands raised by HSE06's shift. Tauc's line is fitted where α is 30,000 to 200,000 per cm, and no gap is given where it ends well below the cells' lowest transitions. The index is at 633 nm, from ε∞ in a finite field, with that spectrum's dispersion.", "check_against_measurements": {"summary": "Against measurements on dense films and bulk glasses of oxides and oxynitrides, this method's mean error, and its root-mean-square error in a change, were: density 1% low and 5% (45 cases); Young's modulus 18% low and 21% (29 cases); index 1% high and 3% (34 cases); dielectric constant κ 3% low and 37% (76 cases); Tauc gap 13% low and 23% (31 cases, and 1 with no value). Over amorphous materials of all sorts, they were 1% high and 2% for 50 bond lengths, and 1% high and 13% for 53 coordination numbers. No formation energy or thermal conductivity was compared.", "properties": {"density": {"bar": "met", "least_change_taken_as_resolved": "12%"}, "Young's modulus": {"bar": "missed, with an error in a change of 21% (23% among films), against a bar of 11% and 64% for predicting no change", "least_change_taken_as_resolved": "26%"}, "refractive index": {"bar": "missed, with an error in a change of 4.1% among films, against a bar of 3.5% and 19% for predicting no change", "least_change_taken_as_resolved": "7%"}, "dielectric constant κ": {"bar": "missed, with an error in a change of 37% (45% among films), against a bar of 15% and 90% for predicting no change", "least_change_taken_as_resolved": "57%"}, "mean bond length": {"bar": "missed, with an error in a change of 2.7% among films, against a bar of 2% and 22% for predicting no change", "least_change_taken_as_resolved": "4%"}, "mean coordination number": {"bar": "missed, with an error in a change of 13% (15% among films), against a bar of 10% and 69% for predicting no change", "least_change_taken_as_resolved": "17%"}}}, "atoms_in_the_cell": {"O": 66, "Si": 3, "Sn": 16, "W": 6, "Zn": 10}, "density_g_per_cm3": 6.242, "youngs_modulus_gpa": 79.971, "mean_coordination": 5.143, "mean_bond_length_angstrom": 1.987, "formation_energy_ev_per_atom": -1.934, "bulk_modulus_gpa": 71.978, "shear_modulus_gpa": 30.411, "failures": [], "structure_from_the_learned_potential": {"cubic_cell_side_angstrom": 10.904, "positions_angstrom": {"O": [[6.895, 7.283, 0.17], [2.31, 3.405, 2.93], [1.476, 2.921, 0.446], [9.026, 6.998, 3.05], [7.028, 8.302, 2.325], [6.972, 5.693, 2.332], [2.419, 5.197, 8.992], [1.384, 7.827, 9.424], [3.026, 9.632, 3.25], [0.767, 1.118, 2.918], [4.177, 7.604, 8.595], [6.776, 7.916, 8.481], [9.505, 2.362, 7.092], [4.691, 5.558, 10.663], [5.538, 10.152, 7.814], [0.2, 6.261, 7.395], [2.941, 6.272, 6.548], [5.44, 9.868, 4.345], [2.918, 10.066, 9.083], [1.658, 10.347, 0.805], [8.944, 0.052, 5.991], [7.605, 10.611, 0.108], [3.836, 3.827, 5.827], [9.978, 3.272, 1.74], [7.029, 5.383, 4.938], [0.523, 5.268, 3.064], [0.004, 3.144, 4.504], [5.095, 10.179, 0.031], [3.81, 7.881, 0.816], [7.357, 4.633, 9.674], [10.664, 9.161, 7.035], [9.464, 8.56, 0.795], [3.015, 9.601, 6.086], [3.645, 1.232, 7.408], [8.88, 1.937, 10.042], [5.404, 2.939, 3.654], [4.469, 2.905, 0.337], [0.905, 0.745, 6.129], [9.17, 5.683, 0.627], [1.326, 3.803, 7.033], [8.363, 2.833, 4.042], [4.216, 5.09, 2.359], [1.993, 5.656, 0.535], [10.575, 7.368, 4.953], [9.268, 10.497, 8.988], [6.112, 1.879, 9.61], [10.194, 0.306, 0.567], [9.263, 10.012, 3.147], [6.83, 3.41, 6.64], [9.465, 7.491, 9.18], [10.172, 4.338, 9.478], [4.343, 3.743, 8.2], [7.887, 8.508, 5.377], [6.691, 0.851, 2.396], [8.512, 5.408, 7.187], [2.425, 7.092, 4.158], [0.683, 7.958, 2.083], [0.612, 9.614, 4.113], [5.899, 5.776, 7.356], [4.172, 0.793, 1.904], [7.168, 3.171, 1.056], [5.293, 8.003, 6.187], [5.144, 7.169, 3.579], [3.44, 1.307, 4.699], [6.28, 1.049, 5.66], [0.797, 1.214, 8.793]], "Si": [[5.481, 7.341, 7.668], [7.105, 5.011, 6.533], [8.967, 0.383, 10.372]], "Sn": [[3.058, 4.029, 1.121], [9.724, 9.286, 5.04], [10.299, 0.494, 7.545], [3.983, 8.422, 4.621], [8.076, 1.985, 5.766], [5.155, 0.89, 3.755], [5.803, 1.179, 0.54], [3.065, 6.792, 10.081], [0.001, 9.922, 1.962], [1.896, 0.161, 4.485], [5.292, 6.604, 1.517], [5.556, 3.809, 9.788], [7.048, 3.75, 2.951], [8.817, 3.725, 10.844], [7.153, 7.181, 4.051], [3.522, 9.88, 1.271]], "W": [[0.465, 2.983, 2.877], [8.472, 7.193, 1.29], [0.013, 7.739, 8.247], [0.738, 6.935, 3.565], [2.911, 4.696, 7.23], [3.782, 10.357, 7.631]], "Zn": [[1.043, 1.115, 10.697], [7.629, 10.132, 2.153], [7.918, 6.336, 8.953], [1.818, 1.961, 7.343], [0.915, 4.521, 10.245], [3.867, 4.13, 3.995], [5.065, 2.471, 6.646], [10.089, 4.224, 7.55], [6.473, 9.118, 10.008], [6.542, 9.877, 6.007]]}}, "structure_relaxed_by_dft": {"cubic_cell_side_angstrom": 10.846, "positions_angstrom": {"O": [[6.903, 7.255, 0.141], [2.296, 3.378, 2.965], [1.389, 2.928, 0.518], [9.014, 6.96, 3.021], [7.006, 8.229, 2.299], [6.973, 5.645, 2.286], [2.408, 5.208, 8.932], [1.381, 7.822, 9.436], [3.012, 9.586, 3.227], [0.758, 1.095, 2.927], [4.152, 7.629, 8.531], [6.764, 7.881, 8.404], [9.451, 2.354, 7.065], [4.721, 5.58, 10.552], [5.534, 10.102, 7.83], [0.216, 6.251, 7.392], [2.936, 6.306, 6.492], [5.419, 9.795, 4.292], [2.879, 10.006, 9.097], [1.627, 10.298, 0.791], [8.87, 0.031, 5.994], [7.553, 10.549, 0.094], [3.837, 3.85, 5.794], [9.851, 3.228, 1.753], [6.984, 5.329, 4.9], [0.487, 5.205, 2.998], [10.832, 3.131, 4.506], [5.064, 10.137, 0.024], [3.805, 7.852, 0.826], [7.323, 4.595, 9.607], [10.64, 9.13, 7.008], [9.432, 8.56, 0.778], [2.985, 9.529, 6.063], [3.612, 1.178, 7.386], [8.823, 1.906, 9.935], [5.384, 2.924, 3.64], [4.399, 2.884, 0.284], [0.883, 0.761, 6.099], [9.174, 5.644, 0.594], [1.302, 3.813, 6.949], [8.322, 2.784, 4.028], [4.234, 5.046, 2.305], [2.012, 5.636, 0.548], [10.511, 7.284, 4.951], [9.286, 10.386, 8.973], [6.063, 1.86, 9.517], [10.11, 0.351, 0.619], [9.207, 9.97, 3.174], [6.781, 3.374, 6.635], [9.401, 7.459, 9.173], [10.133, 4.283, 9.4], [4.272, 3.7, 8.147], [7.856, 8.427, 5.372], [6.659, 0.851, 2.372], [8.472, 5.394, 7.128], [2.4, 7.017, 4.094], [0.662, 7.92, 2.049], [0.626, 9.517, 4.115], [5.842, 5.73, 7.327], [4.127, 0.825, 1.889], [7.098, 3.132, 1.014], [5.277, 7.954, 6.13], [5.121, 7.102, 3.551], [3.437, 1.301, 4.702], [6.234, 1.02, 5.634], [0.809, 1.219, 8.763]], "Si": [[5.458, 7.31, 7.615], [7.058, 4.97, 6.499], [8.927, 0.365, 10.326]], "Sn": [[3.015, 3.971, 1.147], [9.681, 9.218, 5.043], [10.252, 0.503, 7.523], [3.951, 8.353, 4.587], [8.022, 1.957, 5.755], [5.127, 0.879, 3.728], [5.779, 1.19, 0.52], [3.07, 6.782, 10.035], [10.845, 9.894, 1.98], [1.897, 0.147, 4.49], [5.296, 6.569, 1.487], [5.513, 3.792, 9.7], [7.032, 3.707, 2.917], [8.776, 3.682, 10.763], [7.127, 7.128, 4.028], [3.491, 9.854, 1.248]], "W": [[0.438, 2.977, 2.869], [8.464, 7.157, 1.25], [0.015, 7.731, 8.249], [0.697, 6.88, 3.521], [2.884, 4.72, 7.169], [3.763, 10.245, 7.641]], "Zn": [[1.014, 1.135, 10.661], [7.587, 10.068, 2.149], [7.874, 6.298, 8.902], [1.824, 1.981, 7.312], [0.882, 4.578, 10.217], [3.865, 4.15, 3.969], [5.004, 2.424, 6.604], [10.067, 4.224, 7.467], [6.461, 9.12, 9.895], [6.518, 9.818, 5.978]]}}, "run_times": ["melt and quench on the learned potential PET-MAD-S 1.6 (with VASP's single points, to correct its pressure), 6 runs (99 to 101 atoms): 4,350 to 6,661 s each on 16 vCPUs (AMD EPYC).", "r²SCAN+rVV10 relaxation in VASP, 6 runs (99 to 101 atoms): 1,000 to 9,731 s each on 16 vCPUs (AMD EPYC, Intel Xeon).", "r²SCAN response to a field in VASP, 4 runs (99 to 101 atoms): 1,745 to 5,165 s each on 16 vCPUs (AMD EPYC, Intel Xeon).", "r²SCAN+rVV10 force constants in VASP, 4 runs (99 to 101 atoms): 1,398 to 1,979 s each on 16 vCPUs (AMD EPYC, Intel Xeon).", "r²SCAN+rVV10 elastic constants in VASP, 6 runs (99 to 101 atoms): 2,449 to 3,888 s each on 16 vCPUs (AMD EPYC, Intel Xeon).", "HSE06 levels in VASP, 4 runs (99 to 101 atoms): 246 to 899 s each on 16 vCPUs (AMD EPYC).", "r²SCAN optical spectrum in VASP, 4 runs (99 to 101 atoms): 1,700 to 3,948 s each on 16 vCPUs (AMD EPYC).", "r²SCAN response to a field in VASP (again, by damped steps, as the Born charges had missed their sum rule) (101 atoms): 8,471 s on 16 vCPUs (AMD EPYC)."]}